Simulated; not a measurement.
{"formula": "MgHf5Rh6", "space_group": "Immm", "property": "electric field gradients and quadrupole couplings", "method": {"name": "r²SCAN", "program": "dft", "known_error": "In our tests on 74 crystals, 83 quadrupole couplings of various elements lay typically 10% from the measured ones, and within 25% four times in five, though small ones can be far off."}, "notes": ["The gradients are for atoms at rest. Vzz is the tensor's principal value of largest size. A coupling is the size of eQVzz/h, for the isotope's tabulated quadrupole moment Q (Stone, IAEA, INDC(NDS)-0833, 2021). A site's number counts its element's sites in the structure's order.", "Spin–orbit coupling is left out, which can move the gradients at and beside Hf. In our tests it moved some heavy elements' by next to nothing, and Bi's in Bi₂Se₃ by over half."], "values": {"sites": {"Mg": {"Vzz_1e21_V_per_m2": -0.36, "asymmetry": 0.47, "Vzz_axis": "along a", "isotope": "25Mg", "quadrupole_coupling_size_MHz": 1.76, "highest_NQR_line_MHz": 0.506}, "Hf1": {"Vzz_1e21_V_per_m2": -10.6, "asymmetry": 0.63, "isotope": "177Hf", "quadrupole_coupling_size_MHz": 865, "highest_NQR_line_MHz": 177}, "Hf2": {"Vzz_1e21_V_per_m2": 3.76, "asymmetry": 0.49, "isotope": "177Hf", "quadrupole_coupling_size_MHz": 306, "highest_NQR_line_MHz": 63.9}, "Hf3": {"Vzz_1e21_V_per_m2": -3.7, "asymmetry": 0.13, "isotope": "177Hf", "quadrupole_coupling_size_MHz": 301, "highest_NQR_line_MHz": 64.5}, "Rh1": {"Vzz_1e21_V_per_m2": 3.79, "asymmetry": 0.13}, "Rh2": {"Vzz_1e21_V_per_m2": 1.21, "asymmetry": 0.56}}}, "structure": {"cell": {"a": 4.636, "b": 6.266, "c": 13.973}, "sites": [["Mg", "2a", 0, 0, 0], ["Hf", "2d", 0.5, 0, 0.5], ["Hf", "4i", 0, 0, 0.3345], ["Hf", "4j", 0.5, 0, 0.1613], ["Rh", "4h", 0, 0.2426, 0.5], ["Rh", "8l", 0, 0.2534, 0.1716]], "relaxed_in": "r²SCAN", "starting_structure": "a calculated one from the Alexandria database"}, "ground_state": {"method": "r²SCAN", "program": "dft", "energy_above_hull_meV_per_atom": 41, "magnetic_order": "none"}, "notes_on_the_results": {"notes": ["At Hf1, Hf2, Hf3, Rh1 and Rh2, a coarser mesh of k-points may change the gradient by up to a quarter, or by 0.04 × 10²¹ V/m² where it is small."]}, "run_times": {"this_property": ["r²SCAN single point with electric field gradients, 2 runs (12 atoms): 21 s (480 k-points) and 36 s (960 k-points) on 16 vCPUs (Intel Xeon)."]}}